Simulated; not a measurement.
{"formula": "Zn3In2S6", "space_group": "P3m1", "property": "relaxed structure and ground state", "method": {"name": "r²SCAN+D4", "program": "dft", "in_general": "The crystal is relaxed with density functional theory in a plane-wave PAW code, using r²SCAN+D4, with spin. That is r²SCAN, a meta-GGA functional, with the D4 correction for dispersion forces. DFT starts from a learned potential's guess (PET-MAD or PET-OMat) where that lies near the starting structure, and from the starting structure too where the guess goes far. A few collinear magnetic orders are tried wherever a moment survives, and the relaxation keeps the starting symmetry unless such an order lowers it. All this is at 0 K, for perfectly ordered crystals, without zero-point energy, spin–orbit coupling or a Hubbard U. D4 adds an attraction between pairs of atoms, whose strength goes by their elements, their numbers of neighbours and their estimated charges, and a term for triples. For many elements the pairs' strength can change abruptly with the number of neighbours, which put steps of up to 40 meV per atom in the energies of their measured crystals as we scaled the cells. Such steps turned up with Be, Na, Mg, K, Ca, Cr, Mn, Fe, Co, Ni, Rb, Sr, Tc, Ru, Pd, In, Sn, Cs, Ba, Eu, Re, Os, Tl and Pb, though seldom with some of them. Smaller ones, of up to about 7 meV per atom, also turned up with some of the other elements, most often Mo and W."}, "notes": ["The dispersion term of r²SCAN+D4 can change abruptly with an atom's number of neighbours. As we scaled measured crystals' cells, this put steps of up to 8 meV per atom in the energies of some with In. We didn't check this crystal or its elements' references for such a step. One could make its cell and energy wrong."], "structure": {"cell": {"a": 3.862, "c": 18.16}, "sites": [["Zn", "1a", 0, 0, 0], ["Zn", "1a", 0, 0, 0.4222], ["Zn", "1b", "1/3", "2/3", 0.5893], ["In", "1b", "1/3", "2/3", 0.1845], ["In", "1c", "2/3", "1/3", 0.7958], ["S", "1a", 0, 0, 0.2398], ["S", "1a", 0, 0, 0.5563], ["S", "1a", 0, 0, 0.8765], ["S", "1b", "1/3", "2/3", 0.0461], ["S", "1b", "1/3", "2/3", 0.3851], ["S", "1b", "1/3", "2/3", 0.7235]], "relaxed_in": "r²SCAN+D4", "starting_structure": "a calculated one from the Materials Project", "before_relaxation": {"space_group": "P3m1", "cell": {"a": 3.906, "c": 18.784}, "sites": [["Zn", "1a", 0, 0, 0], ["Zn", "1a", 0, 0, 0.4266], ["Zn", "1b", "1/3", "2/3", 0.5981], ["In", "1b", "1/3", "2/3", 0.1764], ["In", "1c", "2/3", "1/3", 0.8028], ["S", "1a", 0, 0, 0.2313], ["S", "1a", 0, 0, 0.5636], ["S", "1a", 0, 0, 0.8804], ["S", "1b", "1/3", "2/3", 0.0429], ["S", "1b", "1/3", "2/3", 0.3894], ["S", "1b", "1/3", "2/3", 0.7323]]}}, "values": {"volume_Å3_per_atom": 21.32, "density_g_per_cm3": 4.38, "formation_energy_eV_per_atom": -0.821, "band_gap_eV": 0.32, "least_direct_gap_eV": 0.32, "magnetic_order": "none"}, "notes_on_the_results": {"notes": ["Relaxed Zn₃In₂S₆: space group P3m1, 11 atoms in the primitive cell, 21.32 Å³ per atom, 4.38 g/cm³", "Neighbours: Zn1, Zn2 and Zn3 have 4 S at 2.24 to 2.44 Å [ZnS₄ tetrahedron, angles 105 to 114°]. In1 has 4 S (3 at 2.44 and 1 at 2.51 Å) [InS₄ tetrahedron, angles 104 to 114°]. In2 has 6 S (3 at 2.59 and 3 at 2.67 Å) [InS₆ octahedron, angles 85 to 97°]. S1 has 3 In at 2.44 Å. S2 has 4 Zn (3 at 2.31 and 1 at 2.43 Å). S3 and S6 have 1 Zn at 2.24 to 2.44 Å and 3 In at 2.59 to 2.67 Å. S4 has 3 Zn at 2.38 Å and 1 In at 2.51 Å. S5 has 3 Zn at 2.33 Å. The shortest Zn–Zn distance is 3.76 Å and In–In 3.86 Å.", "The strongest bonds, judged by their lengths, form layers, and the shortest contact between those is Zn–S at 3.31 Å.", "DFT ends in this structure both from the starting structure and from a learned potential's guess.", "Formation energy: −0.821 eV per atom, from hcp Zn (space group P6_3/mmc), fcc In (space group Fm-3m, not its usual form) and orthorhombic S₈ (space group Fddd).", "Magnetism: no moments survive from a start with parallel spins.", "Band gap (r²SCAN+D4): 0.32 eV, direct, at Γ. The valence bands are as high at A, to within 0.01 eV."]}, "run_times": {"this_calculation": ["r²SCAN+D4 single point, 6 runs (11 atoms): from 9 s (98 k-points, light settings) to 21 s (200 k-points) on 4 vCPUs (Intel Xeon), summing to 99 s.", "r²SCAN+D4 relaxation, 2 runs (11 atoms): 6 s (200 k-points, 2 steps) and 9 s (144 k-points, 8 steps) on 16 vCPUs (AMD EPYC).", "r²SCAN+D4 relaxation (11 atoms, 98 k-points, 7 steps): 28 s on 4 vCPUs (Intel Xeon).", "r²SCAN+D4 single point with band energies (11 atoms, 144 k-points, bands at 79 k-points): 6 s on 16 vCPUs (AMD EPYC).", "r²SCAN+D4 single point with band energies (11 atoms, 144 k-points, bands at 12 k-points): 16 s on 4 vCPUs (Intel Xeon).", "Together these used 15 vCPU-minutes."]}}